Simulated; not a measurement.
{"title": "A matched pair for the selective deposition of HfO₂: HfCp₂Me₂, with AcOH as the inhibitor, on Cu(111) and on SiO₂", "precursor": "HfCp₂Me₂ [bis(cyclopentadienyl)dimethylhafnium]", "inhibitor": "AcOH [acetic acid]", "co-reactant": "H₂O [water]", "series": ["Selective deposition: each precursor, after AcOH [acetic acid], on two surfaces. The first is bare Cu(111), and the second is amorphous SiO₂ with 4.1 OH per nm²", "Selective deposition: HfCp₂Me₂ [bis(cyclopentadienyl)dimethylhafnium], after each inhibitor, on two surfaces. The first is bare Cu(111), and the second is amorphous SiO₂ with 4.1 OH per nm²"], "method": "Plane-wave PAW DFT, on periodic slabs. Learned potentials quenched any glass and proposed the poses and paths, and r²SCAN+rVV10 refined the lowest, so it gives the structures, bond lengths and charges. The other functionals' energies are single points on those structures, with hybrids only where the slab has a gap. A lower pose or path may exist, and only a few sorts of first reaction were searched. On a layer those were up to three sorts at what is left of the surface, and one attack on the inhibitor.", "known_errors": "Such calculations failed our test of whether they predict a measured selectivity. A kinetic rule, which we fixed beforehand, turned their energies into a call of growth on one surface, on the other, or with no selectivity. It was right for 22 of 50 published cases (44%), where always saying “no selectivity” is right for 25. Of the 25 selective cases it got 6 and had 3 backwards, and it called 9 of the other 25 selective. Where all the functionals agreed it was right for 19 of 38. On 24 further cases it got 11, as does that same guess. This tests the slabs, the energies and that rule together, and says nothing of any one energy's accuracy. The simpler comparisons of rates that are given here weren't tested themselves, and neither they nor the methods' agreement should be read as a forecast of whether or where a film grows. Each surface is one small, ideal patch, which is taken to stay as it is. A rate is that of the most reactive site that was found, however scarce, so a face with few such sites can seem as reactive as one with many. Steps, grain boundaries, dirt, later reactions, the precursor's decomposition in the gas and the growth of nuclei are left out, so a ratio of first steps' rates isn't a film's selectivity. This method's transition states missed our check against measurements: r²SCAN+rVV10 put 18 of 19, mostly of small molecules on silicon and metals, lower against the gas than experiments do, and was off by 0.38 eV on average (76% of their mean size, or 3.7 decades in a rate at 250 °C), and rev-vdW-DF2 by 0.30 eV (59%). A second check judged r²SCAN+rVV10's mean errors by pass marks that we fixed beforehand. Its measurements are mostly of small molecules, and its desorptions mostly of weakly bound ones, near 200 K. The 55 free-energy barriers to desorption from metals were 22% off, mostly too high, which passes, but is no better than guessing one value for all (rev-vdW-DF2 was 30% off, mostly too low, and misses). Without Au and Ag r²SCAN+rVV10's error is 32%, which would miss. The 31 on bare oxides and graphite were 18% off, which passes (rev-vdW-DF2 was 29% off, and misses). The 20 prefactors of desorption were 1.5 decades off, mostly too high, which only just passes, but is no better than guessing one value for all. The 16 free-energy barriers to a first reaction on metals were 26% off, mostly too low, which misses (rev-vdW-DF2 was 26% off, mostly too low, and misses). The 14 free-energy barriers to a layer's decomposition on metals were 51% off, mostly too high, which misses, and is no better than guessing one value for all (rev-vdW-DF2 was 50% off, and misses). The worst was four times too high, in a perfect layer that left its fragments no free site, and 3 more layers gave no value. The 10 chances that a precursor reacts at a collision were 4.2 decades off, too high in 8, which misses, and is no better than guessing one value for all (rev-vdW-DF2 was 4.0 decades off, too high in 8, and misses). About half of those references are our estimates from the dose that saturates a face, whereas the calculation is for its best site. The 12 chances that H₂ or CH₄ reacts at a collision with a metal were 1.6 decades off, too high in 12, which passes (rev-vdW-DF2 was 1.0 decades off, too high in 10, and passes). The 43 full layers' densities were 27% off, which misses. On metals the outcome was right for 42 of 43 molecules that react on heating, and 18 of 27 that leave whole, which misses. Another 5 of its slowest cases hadn't ended. No rate was checked for a precursor of Mo, Ru or Hf, on a native oxide, or for any precursor on a layer. The SiO₂ slab isn't in its lowest form. The values here count from the slab as it was prepared, unless they say otherwise.", "definitions": "Energies are electronic ones, in eV, with no zero-point term. A binding energy, a top and a reaction energy count from the surface and the molecule apart, and are negative where they lie lower. A reaction's top is its highest saddle, or what stands in for one, and its products may lie higher still. Its barrier is that top above the whole molecule's bound state, as it's given. No barrier was searched between that state and the gas or a path's start, so the desorption barrier is taken as the binding's size. A reaction's values are those of the site where its path was followed, and its product may lie lower at another. A table of the fastest reaction's rates takes each method's own fastest at each temperature. But on a layer each reaction's way in from the gas was followed too, and gives the top where it's the harder step. A layer's loss counts from the intact layer, with any co-reactant apart. It's that of one of the better-held molecules, so a weaker one may go sooner, and the last ones later. A method that has no value for it is given r²SCAN+rVV10's in the fates. Those and the uptakes are a freshly dosed layer's, before any co-reactant. A star marks what is bound to the surface, and ·H a molecule or ligand that has taken up a hydrogen.", "rates": {"about": "Rates are by transition-state theory, from each named method's energies on r²SCAN+rVV10's structures, with a value for each temperature. The spread is the range of the methods' logarithms. rev-vdW-DF2 and optB88-vdW are close kin, so their agreement shows little. Gases are ideal, with their translation, rigid rotation, symmetry number and spin. Calculated vibrations are r²SCAN+rVV10's harmonic ones, of the whole molecule and of the surface's light atoms that it engages. A small imaginary one counts as real, and any under 50 cm⁻¹ is raised to that. Estimated vibrations come from a rule of ours, which turns a gas's rigid motions into soft vibrations and is fitted to calculated ones, so their prefactors are only typical ones. On 919 calculated states, most of them outside that fit, it misses the free energy's thermal part by 12% on average (about 13-fold in a rate at 280 °C), and by far more with bulky ligands, so it's shifted to match a like calculated state where there is one. For a bulky precursor that is bonded or reacting on an insulator's layer, that shift instead comes from fits of ours to how tightly its structure is held, made on about 4,000 calculated states. With each face left out in turn, they miss those states' thermal part by 5% on average (about threefold in a rate at 250 °C). They're less sure in the most crowded states, and at a top that is no saddle. On a conductor's layer the same fits are used, and are less sure, since they were made on insulators. They're corrected there by half of their mean miss on the clean face, for that precursor or else for others. Every site is taken to cover 0.2 nm², to match the calculated one, to ignore its neighbours and to trap each molecule that strikes it while it's empty. Desorption follows from that by detailed balance. “At once” marks a constant over kT/h, about 10¹³ s⁻¹, where this theory fails and no spread is given. A reaction's rate is how fast an unreacted site is converted for good, if that were its only reaction. A product can fall back until its by-product leaves, or until a further step uses it up, which is assumed to take a second. Only the time that a site spends unreacted is counted, so a rate can exceed that step's. A layer's group that leaves as a molecule counts as lost only once it's in the gas. An H atom that splits off an arriving molecule on a metal is assumed not to return. The rate includes the wait for a molecule, so it can't exceed the collisions, and methods that all reach that limit may still differ on the barrier. Tunnelling, other conformers and a weakly bound molecule's free gliding are left out, so the spread isn't the whole error. These are single steps on an ideal face, and not rates of growth.", "celsius": [150, 250, 350], "pressures_Pa": {"precursor": 10, "inhibitor": 100, "co-reactant": 100}}, "surfaces": {"Cu(111)": {"is": "bare Cu(111)", "work_function_eV": {"r²SCAN+rVV10": 4.93}}, "SiO₂": {"is": "amorphous SiO₂ with 4.1 OH per nm²", "note": "This is one patch of 1.5 nm² of one glass, whose sites differ from each other and from other patches'. It has strained small rings, and hollows about 5 Å deep.", "slab's_band_edges_from_the_vacuum_eV": {"r²SCAN+rVV10": {"highest_filled": -8.15, "lowest_empty": -1.93}, "HSE06-D3(BJ)": {"highest_filled": -9.09, "lowest_empty": -1.75}}}}, "precursor_on_the_clean_surfaces": {"Cu(111)": {"cell": "0.88 nm², 64 atoms before the gas, 4×4 k-points and 510 eV", "whole_molecule": {"held_by": "no bond or hydrogen bond, going by distances", "shortest_distances_Å": {"its H to the face's Cu": 1.99}, "bader_charge_of_the_bound_molecule_e": 0.03, "binding_energy_eV": {"r²SCAN+rVV10": -0.93, "rev-vdW-DF2": -0.69, "optB88-vdW": -0.87, "spread": "0.24 eV (26%)"}, "vibrations": "calculated", "desorption": {"log10_prefactor_per_second_at_250_C": 17.3, "log10_rate_constant_per_second": {"r²SCAN+rVV10": [7.1, 9.0, 10.4], "rev-vdW-DF2": [9.9, 11.3, 12.3], "optB88-vdW": [7.8, 9.7, 10.9], "spread": [2.8, 2.3, 1.9]}}}, "fastest_reaction_by_r²SCAN+rVV10_at_250_C": {"equation": "HfCp₂Me₂ → C₁₂H₁₅Hf* + H*, by C–H scission", "doubts": ["Some of these results are doubtful; see the notes after them."], "sort": "scission of one of its C–H bonds", "lengths_at_its_top_Å": {"C–H, parting": 1.7}, "bader_charge_of_the_gas's_atoms_at_its_end_e": -0.74, "reaction_energy_eV": {"r²SCAN+rVV10": -0.82, "rev-vdW-DF2": -0.26, "optB88-vdW": -0.34, "spread": "0.56 eV (68%)"}, "vibrations": "calculated", "log10_prefactor_per_second_at_250_C": 12.9, "notes_on_the_results": {"doubts": ["By r²SCAN+rVV10 at 250 °C its H could return within a second, so its rate holds only if that H is carried off.", "Its reaction energy is that of a lower form of the product, to which no way was calculated."]}}, "other_reactions": [{"equation": "HfCp₂Me₂ → HfC₁₁H₁₃* + CH₃*", "doubts": ["Some of these results are doubtful; see the notes after them."], "r²SCAN+rVV10": {"reaction_energy_eV": -0.92}, "notes_on_the_results": {"doubts": ["Its top is a constrained structure, and no saddle.", "At 250 °C its product mostly falls back.", "On its path the molecule comes near its periodic image, so the values include that contact."]}}, {"equation": "HfCp₂Me₂ → Hf(C₅H₅)₂Me* + Me*", "doubts": ["Its top is the highest structure on the lowest way through all that DFT's search calculated, and may be no true saddle.", "Some of these results are doubtful; see the notes after them."], "r²SCAN+rVV10": {"reaction_energy_eV": -0.95}, "notes_on_the_results": {"doubts": ["At 250 °C its product mostly falls back.", "Its top has no imaginary vibration among the atoms that were moved, so it's very flat, or needs more of the face to move."]}}, {"equation": "HfCp₂Me₂ → Hf(C₅H₅)Me₂* + C₅H₅*", "doubts": ["Some of these results are doubtful; see the notes after them."], "r²SCAN+rVV10": {"reaction_energy_eV": -0.96}, "notes_on_the_results": {"doubts": ["At 250 °C its product mostly falls back.", "On its path the molecule comes near its periodic image, so the values include that contact."]}}]}, "SiO₂": {"cell": "1.45 nm², 101 atoms before the gas, 1×1 k-points and 540 eV", "whole_molecule": {"held_by": "no bond or hydrogen bond, going by distances", "shortest_distances_Å": {"its C to the face's H": 2.1}, "bader_charge_of_the_bound_molecule_e": 0.06, "binding_energy_eV": {"r²SCAN+rVV10": -1.2, "rev-vdW-DF2": -1.09, "optB88-vdW": -1.44, "HSE06-D3(BJ)": -1.35, "ωB97M-V": -1.3, "spread": "0.35 eV (29%)"}, "vibrations": "calculated", "desorption": {"log10_prefactor_per_second_at_250_C": 18.1, "log10_rate_constant_per_second": {"r²SCAN+rVV10": [5.3, 7.8, 9.4], "rev-vdW-DF2": [6.6, 8.9, 10.3], "optB88-vdW": [2.4, 5.5, 7.5], "HSE06-D3(BJ)": [3.4, 6.3, 8.2], "ωB97M-V": [4.1, 6.8, 8.6], "spread": [4.2, 3.4, 2.8]}}}, "fastest_reaction_by_r²SCAN+rVV10_at_250_C": {"equation": "O–H* + HfCp₂Me₂ → O–Hf(C₅H₅)₂Me* + CH₄", "doubts": ["Some of these results are doubtful; see the notes after them."], "sort": "exchange of its Me with the face's O–H", "lengths_at_its_top_Å": {"O–H, parting": 1.31, "Hf–C, parting": 2.43, "H–C, forming": 1.32, "Hf–O, forming": 3.58}, "reaction_energy_with_the_by_product_in_the_gas_eV": {"r²SCAN+rVV10": -2.51, "rev-vdW-DF2": -2.42, "optB88-vdW": -2.74, "HSE06-D3(BJ)": -2.58, "ωB97M-V": -2.59, "spread": "0.32 eV (13%)"}, "desorption_barrier_of_the_by_product_eV": {"r²SCAN+rVV10": 0.16, "rev-vdW-DF2": 0.15, "optB88-vdW": 0.22, "HSE06-D3(BJ)": 0.18, "ωB97M-V": 0.18, "spread": "0.07 eV (44%)"}, "vibrations": "calculated", "log10_prefactor_per_second_at_250_C": 12.4, "notes_on_the_results": {"doubts": ["Another proposed path, which might be lower, came to nothing in DFT."]}}, "other_reactions": [{"equation": "O–H* + HfCp₂Me₂ → O–Hf(C₅H₅)Me₂* + CpH", "doubts": ["Some of these results are doubtful; see the notes after them."], "r²SCAN+rVV10": {"reaction_energy_with_the_by_product_in_the_gas_eV": -0.49}, "notes_on_the_results": {"doubts": ["Its saddle is very loose, or another motion's."]}}]}}, "inhibitor_on_the_clean_surfaces": {"Cu(111)": {"cell": "0.88 nm², 64 atoms before the gas, 4×4 k-points and 540 eV", "whole_molecule": {"held_by": "1 bond between its O and the face's Cu", "shortest_distances_Å": {"its O to the face's Cu": 2.08}, "bader_charge_of_the_bound_molecule_e": -0.03, "binding_energy_eV": {"r²SCAN+rVV10": -0.67, "rev-vdW-DF2": -0.47, "optB88-vdW": -0.52, "spread": "0.20 eV (30%)"}, "vibrations": "calculated", "desorption": {"log10_prefactor_per_second_at_250_C": 16.1, "log10_rate_constant_per_second": {"r²SCAN+rVV10": [9.0, 10.4, 11.3], "rev-vdW-DF2": [11.4, 12.3, 12.9], "optB88-vdW": [10.8, 11.8, 12.5], "spread": [2.4, 1.9, 1.6]}}}, "fastest_reaction_by_r²SCAN+rVV10_at_250_C": {"equation": "AcOH → OAc* + H*, by O–H scission", "doubts": ["Some of these results are doubtful; see the notes after them."], "sort": "scission of its O–H bond", "lengths_at_its_top_Å": {"O–H, parting": 1.51}, "bader_charge_of_the_gas's_atoms_at_its_end_e": -0.95, "reaction_energy_eV": {"r²SCAN+rVV10": -1.16, "rev-vdW-DF2": -0.72, "optB88-vdW": -0.79, "spread": "0.44 eV (38%)"}, "vibrations": "calculated", "log10_prefactor_per_second_at_250_C": 13.1, "notes_on_the_results": {"doubts": ["By r²SCAN+rVV10 at 250 °C its H could return within a second, so its rate holds only if that H is carried off."]}}, "other_reactions": [{"equation": "AcOH → C₂H₃O₂* + H*, by C–H scission", "r²SCAN+rVV10": {"reaction_energy_eV": -0.23}}]}, "SiO₂": {"cell": "1.45 nm², 101 atoms before the gas, 1×1 k-points and 540 eV", "whole_molecule": {"held_by": "2 hydrogen bonds between its O and the face's H and 1 hydrogen bond between its H and the face's O", "shortest_distances_Å": {"its O to the face's H": 1.74, "its H to the face's O": 1.82}, "bader_charge_of_the_bound_molecule_e": 0.03, "binding_energy_eV": {"rev-vdW-DF2": -1.05, "optB88-vdW": -1.18, "HSE06-D3(BJ)": -1.12, "ωB97M-V": -1.06}, "vibrations": "calculated", "desorption": {"log10_prefactor_per_second_at_250_C": 17.8, "log10_rate_constant_per_second": {"r²SCAN+rVV10": [5.9, 8.2, 9.7], "rev-vdW-DF2": [6.5, 8.7, 10.1], "optB88-vdW": [4.9, 7.4, 9.0], "HSE06-D3(BJ)": [5.7, 8.0, 9.6], "ωB97M-V": [6.4, 8.6, 10.0], "spread": [1.6, 1.3]}}}, "fastest_reaction_by_r²SCAN+rVV10_at_250_C": {"equation": "OH* + AcOH → OAc* + H₂O", "sort": "condensation of its O–H with the face's O–H group", "lengths_at_its_top_Å": {"O–H, parting": 1.17, "Si–O, parting": 1.78, "H–O, forming": 1.22, "Si–O, forming": 1.84}, "reaction_energy_with_the_by_product_in_the_gas_eV": {"r²SCAN+rVV10": 0.02, "rev-vdW-DF2": 0.08, "optB88-vdW": -0.01, "HSE06-D3(BJ)": 0.03, "ωB97M-V": -0.02, "spread": "0.10 eV"}, "the_same_with_the_product_settled_to_a_lower_form_which_the_rates_do_not_use_eV": {"r²SCAN+rVV10": -0.14, "rev-vdW-DF2": -0.14, "optB88-vdW": -0.2, "HSE06-D3(BJ)": -0.17, "ωB97M-V": -0.16, "spread": "0.06 eV (43%)"}, "desorption_barrier_of_the_by_product_eV": {"r²SCAN+rVV10": 0.55, "rev-vdW-DF2": 0.53, "optB88-vdW": 0.59, "HSE06-D3(BJ)": 0.54, "ωB97M-V": 0.48, "spread": "0.11 eV (20%)"}, "vibrations": "calculated", "log10_prefactor_per_second_at_250_C": 12.2}, "other_reactions": [{"equation": "AcOH → OAc* + H*, by O–H scission, opening one of the face's Si–O bonds", "doubts": ["Its top is the highest structure on the lowest way through all that DFT's search calculated, and may be no true saddle.", "Some of these results are doubtful; see the notes after them."], "r²SCAN+rVV10": {"reaction_energy_eV": -0.92}, "notes_on_the_results": {"doubts": ["At 250 °C its product mostly falls back.", "Its top has no imaginary vibration among the atoms that were moved, so it's very flat, or needs more of the face to move."]}}]}}, "inhibitor_layers": {"Cu(111)": {"form": "a layer of C₂H₃O₂ from AcOH, held by O–Cu bonds (AcOH → C₂H₃O₂* + ½ H₂)", "molecules_in_the_cell": 10, "height_Å": 4.5, "bonds_to_the_face": {"O–Cu": {"for_each_molecule": 2.2, "mean_Å": 2.01}}, "share_of_the_face_hidden_from_above": 0.97, "widest_opening_from_above_Å": 0.6, "widest_opening_with_one_missing_Å": 2.1, "energy_of_adding_the_first_eV": {"r²SCAN+rVV10": -0.81, "rev-vdW-DF2": -0.52, "optB88-vdW": -0.62, "spread": "0.29 eV (36%)"}, "loss_by_heat": {"equation": "C₂H₃O₂* → C₂H₃O* + O*", "doubts": ["An acid's layer on a metal may also decompose by C–H scission, which wasn't searched, and so may go far sooner than this.", "Some of these results are doubtful; see the notes after them."], "reaction_energy_eV": {"r²SCAN+rVV10": 2.23, "rev-vdW-DF2": 2.28, "optB88-vdW": 2.32, "spread": "0.09 eV (4%)"}, "vibrations": "calculated and estimated", "log10_rate_of_crossing_its_top_per_molecule_per_second": {"r²SCAN+rVV10": [-14.0, -8.8, -5.3], "rev-vdW-DF2": [-14.0, -8.8, -5.3], "optB88-vdW": [-14.5, -9.2, -5.6], "spread": [0.5, 0.4, 0.3]}, "notes_on_the_results": {"doubts": ["By r²SCAN+rVV10 at 250 °C its product mostly falls back, so its rate of crossing is an upper limit on its decomposing by this path.", "In C₂H₃O₂* → C₂H₃O* + O* nothing was followed to the gas. Its products lie where the path ended, which may be far above their lowest places. So the molecule may decompose nearly as fast as it crosses that top.", "At the top of C₂H₃O₂* → CH₃* + CO₂ one of the face's Cu atoms is pulled 3.0 Å out of it. The top's energy includes that, so it isn't the reaction's on a flat face."]}}, "loss_by_H₂O": {"equation": "C₂H₃O₂* + H₂O → AcOH + OH*", "doubts": ["Some of these results are doubtful; see the notes after them."], "reaction_energy_with_the_by_product_in_the_gas_eV": {"r²SCAN+rVV10": 0.68, "rev-vdW-DF2": 0.58, "optB88-vdW": 0.72, "spread": "0.14 eV (21%)"}, "vibrations": "calculated", "log10_rate_per_molecule_per_second": {"r²SCAN+rVV10": [-0.4, 0.9, 1.3], "rev-vdW-DF2": [-1.0, -0.6, -0.3], "optB88-vdW": [-0.4, -0.1]}, "notes_on_the_results": {"doubts": ["This is of H₂O's binding. The face has rearranged under the bound molecule, in that 2 of its Cu–O bonds parted. The binding includes that, and no barrier to it was searched for."]}}}, "SiO₂": {"form": "a layer of C₂H₃O₂ from AcOH, held by O–Si bonds, in place of some of the face's OH (AcOH + OH* → C₂H₃O₂* + H₂O)", "molecules_in_the_cell": 5, "molecules_per_nm2": 3.4, "height_Å": 2.2, "bonds_to_the_face": {"O–Si": {"for_each_molecule": 1.0, "mean_Å": 1.65}}, "hydrogen_bonds": {"the face's O–H to its O": {"for_each_molecule": 0.2, "mean_Å": 1.73}}, "share_of_the_face_hidden_from_above": 0.6, "widest_opening_from_above_Å": 4.5, "widest_opening_with_one_missing_Å": 7.0, "face's_protons_left_in_the_cell": {"O–H": 1}, "energy_of_adding_the_first_eV": {"r²SCAN+rVV10": -0.14, "rev-vdW-DF2": -0.14, "optB88-vdW": -0.2, "HSE06-D3(BJ)": -0.17, "ωB97M-V": -0.16, "spread": "0.06 eV (43%)"}, "loss_by_heat": {"equation": "C₂H₃O₂* + H* → AcOH", "doubts": ["Some of these results are doubtful; see the notes after them."], "reaction_energy_with_the_by_product_in_the_gas_eV": {"r²SCAN+rVV10": 1.58, "rev-vdW-DF2": 1.35, "optB88-vdW": 1.54, "HSE06-D3(BJ)": 1.57, "ωB97M-V": 1.6, "spread": "0.25 eV (16%)"}, "vibrations": "calculated", "log10_rate_per_molecule_per_second": {"r²SCAN+rVV10": [0.2, 3.3], "rev-vdW-DF2": [2.6, 4.8, 6.3], "optB88-vdW": [0.8, 3.9], "HSE06-D3(BJ)": [0.0, 2.8, 4.6], "ωB97M-V": [0.0, 3.3]}, "notes_on_the_results": {"doubts": ["The step C₂H₃O₂* + H* → AcOH uses up a cell's 1 remaining acidic H, so by itself it can take at most 1 of its 5 molecules, and only thins the layer.", "The layer is crowded, in that its weakest molecule gains 0.3 eV less than a lone one in r²SCAN+rVV10. Any one molecule's loss can relieve that, so a fast loss may only thin the layer."]}}, "loss_by_H₂O": {"equation": "C₂H₃O₂* + H₂O → AcOH + OH*", "doubts": ["Some of these results are doubtful; see the notes after them."], "reaction_energy_with_the_by_product_in_the_gas_eV": {"r²SCAN+rVV10": 0.1, "rev-vdW-DF2": 0.1, "optB88-vdW": 0.23, "HSE06-D3(BJ)": 0.15, "ωB97M-V": 0.18, "spread": "0.13 eV (130%)"}, "vibrations": "calculated", "log10_rate_per_molecule_per_second": {"r²SCAN+rVV10": [2.2, 2.0, 1.9], "rev-vdW-DF2": [1.5, 1.4, 1.3], "optB88-vdW": [1.3, 1.3, 1.2], "HSE06-D3(BJ)": [0.7, 0.7, 0.8], "ωB97M-V": [-0.1, 0.1, 0.3], "spread": [2.3, 1.9, 1.6]}, "notes_on_the_results": {"doubts": ["One of its bonds parts where no saddle was located, so its saddle is that of another stage.", "The layer is crowded, in that its weakest molecule gains 0.3 eV less than a lone one in r²SCAN+rVV10. Any one molecule's loss can relieve that, so a fast loss may only thin the layer."]}}}}, "precursor_on_a_full_layer": {"Cu(111)": {"cell": "1.48 nm², with 178 atoms in the slab and its layer, 2×2 k-points and a cutoff of 540 eV", "not_searched": ["The clean face's reaction HfCp₂Me₂ → C₁₂H₁₅Hf* + H*, by C–H scission wasn't searched here.", "The clean face's reaction HfCp₂Me₂ → Hf(C₅H₅)Me₂* + C₅H₅* wasn't searched here.", "The products of a reaction in which its Hf–C bond parts didn't keep their bonds as DFT relaxed them.", "The products of scission of its Hf–Me bond didn't keep their bonds as DFT relaxed them."], "whole_molecule": {"held_by": "no bond or hydrogen bond, going by distances", "shortest_distances_Å": {"its H to an inhibitor's H": 2.21}, "height_of_its_Hf_above_the_undisturbed_layer's_highest_heavy_atom_Å": 4.3, "bader_charge_of_the_bound_molecule_e": 0.0, "binding_energy_eV": {"r²SCAN+rVV10": -0.46, "rev-vdW-DF2": -0.38, "optB88-vdW": -0.59, "spread": "0.21 eV (46%)"}, "vibrations": "estimated", "desorption": {"log10_rate_constant_per_second": {"r²SCAN+rVV10": ["at once", "at once", "at once"], "rev-vdW-DF2": ["at once", "at once", "at once"], "optB88-vdW": [12.1, "at once", "at once"]}}}, "fastest_reaction_by_r²SCAN+rVV10_at_250_C": {"equation": "[C₂H₃O₂]* + HfCp₂Me₂ → Me* + [C₂H₃O₂]Hf(C₅H₅)₂Me*, where the inhibitor's group is in square brackets", "doubts": ["Some of these results are doubtful; see the notes after them."], "sort": "an attack at the O that anchors the inhibitor, with a ligand going to the face's Cu", "lengths_at_its_top_Å": {"Hf–C, parting": 3.06, "Hf–O, forming": 2.12}, "reaction_energy_eV": {"r²SCAN+rVV10": -0.77, "rev-vdW-DF2": -0.55, "optB88-vdW": -0.79, "spread": "0.24 eV (31%)"}, "vibrations": "estimated", "log10_prefactor_per_second_at_250_C": 11.3, "notes_on_the_results": {"doubts": ["Its product is a neutral HfC₁₃H₁₆O₂ with no bond to the face or the layer, which could desorb. That wasn't calculated, so its rate isn't that of anything's staying, and leaves out any escape before that product falls back."]}}}, "SiO₂": {"note": "These take the layer as given, though r²SCAN+rVV10 doesn't show it to stay at 150 or 250 or 350 °C.", "cell": "1.45 nm², with 126 atoms in the slab and its layer, 1×1 k-points and a cutoff of 540 eV", "not_searched": ["The clean face's reaction O–H* + HfCp₂Me₂ → O–Hf(C₅H₅)Me₂* + CpH wasn't searched here."], "whole_molecule": {"held_by": "no bond or hydrogen bond, going by distances", "shortest_distances_Å": {"its H to an inhibitor's O": 2.6}, "height_of_its_Hf_above_the_undisturbed_layer's_highest_heavy_atom_Å": 1.0, "bader_charge_of_the_bound_molecule_e": 0.03, "binding_energy_eV": {"r²SCAN+rVV10": -0.8, "rev-vdW-DF2": -0.69, "optB88-vdW": -1.02, "HSE06-D3(BJ)": -0.8, "ωB97M-V": -0.9, "spread": "0.33 eV (41%)"}, "vibrations": "estimated", "desorption": {"log10_prefactor_per_second_at_250_C": 17.8, "log10_rate_constant_per_second": {"r²SCAN+rVV10": [9.6, 11.2, 12.2], "rev-vdW-DF2": [10.9, 12.2, 13.1], "optB88-vdW": [7.0, 9.1, 10.4], "HSE06-D3(BJ)": [9.6, 11.2, 12.2], "ωB97M-V": [8.4, 10.2, 11.4], "spread": [3.9, 3.1, 2.7]}}}, "other_reactions": [{"equation": "O–H* + HfCp₂Me₂ → O–Hf(C₅H₅)₂Me* + CH₄", "r²SCAN+rVV10": {"reaction_energy_with_the_by_product_in_the_gas_eV": -0.54}}]}}, "precursor_on_a_layer_with_one_molecule_missing": {"Cu(111)": {"cell": "1.48 nm², with 171 atoms in the slab and its layer, 2×2 k-points and a cutoff of 540 eV", "not_searched": ["The clean face's reaction HfCp₂Me₂ → C₁₂H₁₅Hf* + H*, by C–H scission wasn't searched here.", "The clean face's reaction HfCp₂Me₂ → Hf(C₅H₅)Me₂* + C₅H₅* wasn't searched here."], "whole_molecule": {"held_by": "no bond or hydrogen bond, going by distances", "shortest_distances_Å": {"its H to an inhibitor's H": 2.07}, "height_of_its_Hf_above_the_undisturbed_layer's_highest_heavy_atom_Å": 3.2, "bader_charge_of_the_bound_molecule_e": 0.01, "binding_energy_eV": {"r²SCAN+rVV10": -0.59, "rev-vdW-DF2": -0.47, "optB88-vdW": -0.74, "spread": "0.27 eV (46%)"}, "vibrations": "estimated", "desorption": {"log10_rate_constant_per_second": {"r²SCAN+rVV10": [12.1, "at once", "at once"], "rev-vdW-DF2": ["at once", "at once", "at once"], "optB88-vdW": [10.3, 11.7, 12.7]}}}, "other_reactions": [{"equation": "HfCp₂Me₂ → HfC₁₁H₁₃* + CH₃*", "doubts": ["Some of these results are doubtful; see the notes after them."], "notes_on_the_results": {"doubts": ["Its saddle wasn't followed down to the reactants and the products.", "The search moved inhibitors by up to 2.7 Å across the face, and the energies include that. No barrier to those moves was calculated, so the layer may block more than this shows."]}}, {"equation": "HfCp₂Me₂ → Hf(C₅H₅)₂Me* + Me*", "doubts": ["Some of these results are doubtful; see the notes after them."], "notes_on_the_results": {"doubts": ["At 250 °C its product mostly falls back.", "Its saddle wasn't followed down to the reactants and the products.", "The search moved inhibitors by up to 2.2 Å across the face, and the energies include that. No barrier to those moves was calculated, so the layer may block more than this shows."]}}]}, "SiO₂": {"note": "These take the layer as given, though r²SCAN+rVV10 doesn't show it to stay at 150 or 250 or 350 °C.", "cell": "1.45 nm², with 121 atoms in the slab and its layer, 1×1 k-points and a cutoff of 540 eV", "not_searched": ["The clean face's reaction O–H* + HfCp₂Me₂ → O–Hf(C₅H₅)Me₂* + CpH wasn't searched here."], "whole_molecule": {"held_by": "no bond or hydrogen bond, going by distances", "shortest_distances_Å": {"its H to the face's O": 2.41}, "height_of_its_Hf_above_the_undisturbed_layer's_highest_heavy_atom_Å": 0.5, "bader_charge_of_the_bound_molecule_e": 0.01, "binding_energy_eV": {"rev-vdW-DF2": -0.69, "optB88-vdW": -1.02, "HSE06-D3(BJ)": -0.85, "ωB97M-V": -0.89}, "vibrations": "estimated", "desorption": {"log10_prefactor_per_second_at_250_C": 17.8, "log10_rate_constant_per_second": {"r²SCAN+rVV10": [9.9, 11.4, 12.4], "rev-vdW-DF2": [10.9, 12.2, 13.1], "optB88-vdW": [7.0, 9.1, 10.4], "HSE06-D3(BJ)": [9.0, 10.7, 11.8], "ωB97M-V": [8.6, 10.4, 11.5], "spread": [3.9, 3.1, 2.7]}}}, "fastest_reaction_by_r²SCAN+rVV10_at_250_C": {"equation": "O–H* + HfCp₂Me₂ → O–Hf(C₅H₅)₂Me* + CH₄", "sort": "exchange of its Me with the face's O–H", "lengths_at_its_top_Å": {"O–H, parting": 1.27, "Hf–C, parting": 2.39, "H–C, forming": 1.35, "Hf–O, forming": 2.96}, "reaction_energy_with_the_by_product_in_the_gas_eV": {"r²SCAN+rVV10": -2.29, "rev-vdW-DF2": -2.2, "optB88-vdW": -2.54, "HSE06-D3(BJ)": -2.36, "ωB97M-V": -2.36, "spread": "0.34 eV (15%)"}, "desorption_barrier_of_the_by_product_eV": "The products lie under 0.1 eV higher apart than where the path ended, which may be a strained state.", "vibrations": "calculated and estimated", "log10_prefactor_per_second_at_250_C": 12.2}}}, "comparison": {"about": "These are calculated steps on ideal slabs, and no forecast of whether or where a film grows, even where the methods agree. A rule that we built on such steps called 22 of 50 published cases of selective deposition rightly (44%), where always saying “no selectivity” gets 25. What follows comes from the same states as the rates above. The precursor's uptake is how often an empty site gains it for at least a second. Where the bound molecule stays that long, every collision is assumed to count, less any that a calculated saddle before that state turns back. Otherwise it's the collisions times the chance of its likeliest reaction that leaves its central atom there. It has a range where a product can fall back or carry that atom off, or where the whole molecule, if it ignored its neighbours, would fill most sites but leaves within a second, as the further step that uses that state up takes a second or no time. Where r²SCAN+rVV10 has a by-product leave within that second, its calculated exit is the further step, and gives no range. By our own criterion the inhibitor stays where a lone molecule takes the layer's form within 100 s at 100 Pa, and then can't return to the gas within a second. A form that loses an H to a metal, or an acidic one to a bare metallic nitride's N or a metal's adsorbed O (whose hop to the metal is assumed), stays instead unless it's over 0.2 eV uphill in free energy, with that H adsorbed or gone as H₂ at 0.1 Pa, and always where we lack the H's energy. The layer is then taken to be complete, unless heat removes one of its molecules, or takes one over the top of a scission on a metal (other than a β hydrogen's), within a second, which may only thin it, and the precursor then has no rate. Nor has it where a form that wouldn't last crosses such a top, or loses one of two fragments other than H, sooner than it returns to the gas. Otherwise, where no form stays the surface is taken to be clean, though a few molecules may still break there, and where only another form does, whose layer wasn't calculated, the precursor has no rate. A layer is full by our own cut-off on what a further molecule gains, and a missing molecule's site is as it was before the inhibitor came. Further bonds, cross-links and reactions of a molecule's leftover ligands are left out, and only a few sorts of loss were searched. A form that has given off a by-product is assumed not to return, though on a hydroxylated oxide it might, by taking a neighbouring OH's proton.", "the_inhibitor's_fate": {"Cu(111)": {"note": "These leave out a possible way of decomposing, which wasn't searched.", "r²SCAN+rVV10": ["stays", "stays", "stays"], "rev-vdW-DF2": ["stays", "stays", "stays but may not fill its layer"], "optB88-vdW": ["stays", "stays", "stays"]}, "SiO₂": {"r²SCAN+rVV10": ["is thinned by heat", "is thinned by heat", "is thinned by heat"], "rev-vdW-DF2": ["is thinned by heat", "is thinned by heat", "is thinned by heat"], "optB88-vdW": ["is thinned by heat", "is thinned by heat", "is thinned by heat"], "HSE06-D3(BJ)": ["stays", "is thinned by heat", "is thinned by heat"], "ωB97M-V": ["is thinned by heat", "is thinned by heat", "is thinned by heat"]}}, "log10_of_the_precursor's_uptake_on_Cu(111)_over_that_on_SiO₂": {"without the inhibitor": {"r²SCAN+rVV10": ["-6.3 to -2.3", "-5.9 to -3.0", "-5.4 to -3.1"], "rev-vdW-DF2": ["-10.5 to -6.8", "-9.3 to -6.6", "-8.2 to -6.1"], "optB88-vdW": ["-9.4 to -5.5", "-8.5 to -5.6", "-7.8 to -5.6"], "spread": [4.5, 3.6, 3.0]}}, "at_250_C": {"the inhibitor": "By r²SCAN+rVV10, on Cu(111) the inhibitor stays, and on SiO₂ it is thinned by heat. On Cu(111) the layer's form lasts only if the H that it loses is carried off. On Cu(111) H₂O removes a better-held molecule of the layer in about 10^-1 s (C₂H₃O₂* + H₂O → AcOH + OH*, +0.7 eV). What that leaves can differ from the calculated gap. On Cu(111) the layer may decompose far sooner than calculated, by a scission that wasn't searched. On SiO₂ heat removes a better-held molecule of the layer in about 10^-3 s (C₂H₃O₂* + H* → AcOH, +1.6 eV), but that uses up the acidic H, and so only thins it. What that leaves can differ from the calculated gap. On SiO₂ H₂O removes a better-held molecule of the layer in very roughly 10^-2 s (C₂H₃O₂* + H₂O → AcOH + OH*, +0.1 eV). What that leaves can differ from the calculated gap.", "without the inhibitor": "By r²SCAN+rVV10, on Cu(111) the precursor is taken up by reacting (HfCp₂Me₂ → C₁₂H₁₅Hf* + H*, by C–H scission), at about 10^-2 s⁻¹, or at very roughly 10^1 s⁻¹ if the product of another path (HfCp₂Me₂ → Hf(C₅H₅)₂Me* + Me*), which can fall back, is used up at once. On Cu(111) that holds only if the H that it loses doesn't return, which is unlikely unless it reacts further, as the step is uphill in free energy even with that H gone as H₂. On SiO₂ the precursor is taken up by reacting (O–H* + HfCp₂Me₂ → O–Hf(C₅H₅)₂Me* + CH₄), at about 10^4 s⁻¹. Its calculated uptake is at least tenfold faster on SiO₂ by all 3 methods."}}}